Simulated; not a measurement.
{"formula": "Y0.5Sc1.5Si2O7", "space_group": "C2/m", "property": "random alloy", "of": {"alloy": "(Y1-xScx)2Si2O7", "x": 0.75}, "method": {"name": "r²SCAN on a special quasirandom cell of 110 atoms, at 0 K and without the entropy of mixing; the gap is HSE06's without spin–orbit coupling, self-consistent on one k-point, plus what a dense mesh adds in the end members, and with degenerate band edges averaged", "program": "The DFT code, and icet 4.0 for the arrangement", "known_error": "In our tests on 19 crystals other than halides to which it gave over 6 eV, HSE06 missed the measured gap, mostly an edge of absorption, by 0.65 eV on average, and was usually too narrow; in 15 alloys, mostly of tetrahedral semiconductors, its bowing was 0.2 eV off on average."}, "notes": ["In our tests two codes' mixing energies differed by up to 1.3 meV per atom, which here would be 0.04 eV in the interaction parameter.", "The distances are means over each shared site's 6 nearest atoms.", "Our list of phases has no other structure of this formula, so none was compared.", "Coordinates of k are in the reciprocal axes of the conventional cell."], "values": {"band_gap_eV": 6.41, "band_gap_with_spin_orbit_eV": 6.41, "gap_type": "indirect", "valence_top_at": "Γ", "conduction_bottom_at": "zone-boundary point k = (0, 1, 0)", "least_direct_gap_eV": 6.62, "bowing_at_this_x_eV": 0.74, "end_members_gaps_in_this_structure_eV": {"Y2Si2O7": 6.6, "Sc2Si2O7": 6.39}, "mixing_energy_meV_per_atom": 5.6, "interaction_parameter_eV_per_shared_site": 0.164, "formation_energy_eV_per_atom": -3.451, "density_g_per_cm3": 3.57, "volume_Å3_per_atom": 11.85, "volume_above_vegards_law_percent": -0.3, "mean_nearest_neighbour_distances_Å": {"Y–O": 2.25, "Sc–O": 2.13}}, "structure": {"cell": {"a": 6.615, "b": 8.599, "c": 4.692, "beta": 102.43}, "sites": [[{"Y": 0.25, "Sc": 0.75}, "4g", 0, 0.3082, 0], ["Si", "4i", 0.2222, 0, 0.4104], ["O", "2c", 0, 0, 0.5], ["O", "4i", 0.3891, 0, 0.7198], ["O", "8j", 0.2364, 0.1554, 0.2166]], "relaxed_in": "r²SCAN", "starting_structure": "one between the relaxed Y2Si2O7 and Sc2Si2O7, both begun in the structure of Y2Si2O7, which is a measured one from the Crystallography Open Database"}, "ground_state": {"method": "r²SCAN", "program": "dft", "energy_above_hull_meV_per_atom": 6}, "notes_on_the_results": {"notes": ["The bowing is of the gap from Γ to zone-boundary point k = (0, 1, 0), which is 7.03 eV in Y2Si2O7 and 6.39 in Sc2Si2O7.", "The structure is the supercell's average, in Y2Si2O7's symmetry, and the atoms lie up to 0.34 Å from its sites. A learned potential took the relaxation's first steps, and DFT finished it.", "The formation energy is relative to hcp Sc (ferromagnetic in r²SCAN, unlike the real metal; the moments lower it by about 40 meV per atom), hcp Y (ferromagnetic in r²SCAN, unlike the real metal; the moments lower it by about 40 meV per atom), diamond Si and O₂ molecules."]}, "run_times": {"this_property": ["r²SCAN single point, 6 runs (11 atoms): from 7 s (80 k-points) to 16 s (288 k-points) on 4 vCPUs (AMD EPYC), summing to 65 s.", "r²SCAN relaxation, 2 runs (11 atoms, 4 steps): 5 s (75 k-points) and 13 s (80 k-points) on 4 vCPUs (AMD EPYC).", "r²SCAN relaxation (110 atoms, 2×2×2 k-mesh, 5 steps): 70 s on 16 vCPUs (AMD EPYC).", "r²SCAN single point with band energies, 3 runs: from 4 s (11 atoms, 75 k-points, bands at 129 k-points) to 24 s (110 atoms, 1 k-point, bands at 5 k-points) on 16 vCPUs (AMD EPYC), summing to 35 s.", "r²SCAN single point with band energies, 4 runs (11 atoms): from 5 s (75 k-points, bands at 5 k-points) to 7 s (80 k-points, bands at 11 k-points) on 4 vCPUs (AMD EPYC), summing to 22 s.", "The learned potential PET-MAD, first guess at the structure, which DFT may not use (11 atoms): 12 s on 4 vCPUs (AMD EPYC).", "The learned potential PET-MAD, relaxations of the shaken end members, with the choice of their supercell (110 atoms): 77 s on 4 vCPUs (AMD EPYC).", "HSE06 single point with band energies, 4 runs (11 atoms, bands at 4 k-points): from 12 s (36 k-points) to 19 s (10 k-points) on 16 vCPUs (AMD EPYC), summing to 58 s.", "icet and the learned potential PET-MAD, search for a special quasirandom structure, and its relaxation to start DFT from (110 atoms): 94 s on 4 vCPUs (AMD EPYC).", "r²SCAN+SOC single point with band energies, 2 runs (11 atoms, 10 k-points, bands at 4 k-points): 8 s each on 4 vCPUs (AMD EPYC).", "HSE06 single point with unfolded bands (110 atoms, 1 k-point, bands at 4 k-points): 19 min on 16 vCPUs (AMD EPYC).", "Together these used 6.1 vCPU-hours.", "Its runs, timed or not, include those on its pure end members."]}}